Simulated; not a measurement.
{"formula": "Nb15MoO40F", "space_group": "C2", "property": "surface energy and band edges", "of": {"face": "(4 0 -3)", "terminations": ["O (out of NbO2), with O at 0.10 Å, NbO2 at 0.27 Å, O at 0.41 Å, NbO at 0.52 Å, NbO2 (out of NbO3) at 0.70 Å, NbO (out of NbO2) at 0.94 Å, Nb (out of NbO2) at 1.15 Å, O at 2.14 Å, O at 2.32 Å, O at 2.59 Å, O (out of NbO2) at 2.77 Å, O (out of NbO2) at 3.00 Å, NbO (out of NbO2) at 4.09 Å and O at 4.22 Å beneath it as cut", "O (out of NbO2), with O at 0.10 Å, NbO2 at 0.27 Å, O at 0.41 Å, NbO at 0.52 Å, NbO3 at 0.71 Å, NbO (out of NbO2) at 0.94 Å, NbO (out of NbO2) at 1.17 Å, Mo at 2.00 Å, O at 2.14 Å, O at 2.32 Å, O at 2.59 Å, 2 O (out of NbO2) at 2.79 Å, O (out of NbO2) at 3.00 Å, O (out of NbO3) at 3.24 Å, NbO (out of NbO2) at 4.09 Å and O at 4.22 Å beneath it as cut"]}, "method": {"name": "r²SCAN on a slab", "program": "dft"}, "notes": ["The cut isn't flat, but goes round some atoms.", "The cut breaks 15.3 Nb–O (2.14 to 2.29 Å) bonds per nm², for the two new faces together.", "The slab's two sides differ, so its energy and stress are their means, and any pair of numbers is in the order of the terminations.", "The slab is bare and stoichiometric. A learned potential (PET-OMat) chose its cut.", "The remaining notes are on the crystal's structure and ground state.", "The gap in r²SCAN is typically 20 to 30% too narrow, by our tests."], "caution": "Some of these results are doubtful; see the notes after them.", "structure": {"cell": {"a": 22.294, "b": 3.861, "c": 20.269, "beta": 114.35}, "sites": [["Nb", "2a", 0, 0, 0], ["Nb", "4c", 0.0051, 0.004, 0.2713], ["Nb", "4c", 0.0984, 0.5077, 0.6873], ["Nb", "4c", 0.13, 1.0041, 0.9217], ["Nb", "4c", 0.1355, 0.9523, 0.1935], ["Nb", "4c", 0.1403, 0.9916, 0.4652], ["Nb", "4c", 0.2288, 0.4969, 0.6109], ["Nb", "4c", 0.2349, 0.5021, 0.8834], ["Mo", "2b", 0, 0.2497, 0.5], ["O", "4c", 0.0117, 0.5027, 0.7174], ["O", "4c", 0.0187, 0.501, 0.5783], ["O", "4c", 0.0663, 1.0018, 0.8246], ["O", "4c", 0.0661, 0.9899, 0.0968], ["O", "4c", 0.0697, -0.0025, 0.2388], ["O", "4c", 0.0683, 1.005, 0.9628], ["O", "4c", 0.0708, 1.0021, 0.5128], ["O", "4c", 0.0711, 0.9989, 0.3762], ["O", "4c", 0.0733, 1.0035, 0.6859], ["O", "4c", 0.1376, 0.4866, 0.199], ["O", "4c", 0.1492, 0.5025, 0.9173], ["O", "4c", 0.1513, 0.4982, 0.4935], ["O", "4c", 0.1549, 0.502, 0.6414], ["O", "4c", 0.1578, 0.5026, 0.7801], ["O", "4c", 0.2043, 1.0021, 0.0218], ["O", "4c", 0.2063, -0.0043, 0.1589], ["O", "4c", 0.2079, 0.993, 0.2985], ["O", "4c", 0.2083, 1.001, 0.4354], ["O", "4c", 0.2112, 0.9984, 0.584], ["O", "4c", 0.2108, 1.0022, 0.8857], ["F", "2a", 0, 0.4992, 0]], "relaxed_in": "r²SCAN", "starting_structure": "a calculated one from the Materials Project", "slab": {"atoms": 228, "thickness_A": 20.3, "surface_cell": {"a": 3.86, "b": 40.59, "gamma": 87.3}}}, "values": {"mean_surface_energy_J_per_m2": null, "ionisation_energy_eV": null, "electron_affinity_eV": null}, "ground_state": {"method": "r²SCAN", "program": "dft", "energy_above_hull_meV_per_atom": 16, "magnetic_order": "none"}, "notes_on_the_results": {"notes": ["As cut, the slab has an electric field inside, from a polar cut or from charge that passes between its sides, and it wasn't relaxed. Another termination of this face needn't have one. Such a field tilts a slab's levels, and makes its energy depend on its thickness. So its figures are unreliable, and none is given as a value."], "on_the_method": {"known_error": "None applies, since it gives no value."}}, "run_times": {"this_property": ["The learned potential PET-OMat, first guess at the structure, which DFT may not use (57 atoms): 21 s on 4 vCPUs (AMD EPYC).", "The learned potential PET-OMat, screening and relaxations of candidate slabs, 7 runs: from 8 s (at most 128 atoms) to 13 min (at most 200 atoms, 6 faces) on 16 vCPUs, summing to 47 min.", "r²SCAN single point, 21 runs: from 33 s (57 atoms, 30 k-points) to 18 min (171 atoms, 28 k-points, cell with vacuum) on 16 vCPUs, summing to 2.2 h.", "r²SCAN single point, 3 runs (228 atoms, 28 k-points, cell with vacuum): 15 to 23 min each on 32 vCPUs (Intel Xeon), summing to 59 min.", "r²SCAN relaxation in a fixed cell, 7 runs (cell with vacuum): from 2.1 min (114 atoms, 5 k-points, 9 steps) to 32 min (228 atoms, 10 k-points, 12 steps) on 16 vCPUs (Intel Xeon), summing to 93 min.", "r²SCAN single point with band energies, 2 runs: 16 s (57 atoms, 12 k-points, bands at 1 k-point) and 8.5 min (171 atoms, 6 k-points, bands at 15 k-points, cell with vacuum) on 16 vCPUs (Intel Xeon).", "HSE06 single point with band energies (57 atoms, 12 k-points, bands at 3 k-points): 2.1 min on 32 vCPUs (Intel Xeon).", "HSE06 single point (114 atoms, 4 k-points, cell with vacuum): 12 min on 16 vCPUs (Intel Xeon).", "Together these used 111 vCPU-hours.", "These runs were for 7 cuts of its faces together."]}}